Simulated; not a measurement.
{"formula": "RbSc(AsO4)F", "space_group": "Pna2_1", "property": "band gap", "method": {"name": "HSE06, without phonons or spin–orbit coupling, but for the values that name the coupling", "program": "dft"}, "notes": ["Coordinates of k are in the reciprocal axes of the conventional cell."], "values": {"band_gap_eV": 6.28, "gap_type": "indirect, but nearly direct", "valence_top_at": "zone-boundary point k = (0, 0.5, 0)", "conduction_bottom_at": "Γ", "least_direct_gap_eV": 6.31, "least_direct_gap_at": "Γ", "band_gap_with_spin_orbit_eV": 6.28}, "structure": {"cell": {"a": 13.701, "b": 6.806, "c": 11.279}, "sites": [["Rb", "4a", 0.1064, 0.197, 0], ["Rb", "4a", 0.1242, 0.7718, 0.2578], ["Sc", "4a", 0.1118, 0.4938, 0.5578], ["Sc", "4a", 0.2465, 0.7509, 0.808], ["As", "4a", 0.0008, 0.3237, 0.3067], ["As", "4a", 0.1832, 0.9967, 0.5541], ["O", "4a", 0.0098, 0.534, 0.6845], ["O", "4a", 0.0145, 0.4829, 0.4202], ["O", "4a", 0.0985, 0.8173, 0.8265], ["O", "4a", 0.102, 0.1864, 0.2889], ["O", "4a", 0.114, 0.1951, 0.5821], ["O", "4a", 0.1123, 0.8002, 0.5247], ["O", "4a", 0.2417, 0.4509, 0.1697], ["O", "4a", 0.2434, 0.5322, 0.9351], ["F", "4a", 0.2254, 0.5386, 0.6785], ["F", "4a", 0.2238, 0.4677, 0.4292]], "relaxed_in": "r²SCAN", "starting_structure": "a calculated one from the Materials Project"}, "ground_state": {"method": "r²SCAN", "program": "dft", "energy_above_hull_meV_per_atom": 0, "band_gap_eV": 5.1, "magnetic_order": "none"}, "notes_on_the_results": {"notes": ["Spin–orbit coupling doesn't change the gap in r²SCAN on this structure, and so is taken not to change HSE06's."], "on_the_method": {"known_error": "In our tests on 19 crystals other than halides to which it gave over 6 eV, HSE06 missed the measured gap, mostly an edge of absorption, by 0.65 eV on average, and was usually too narrow."}}, "run_times": {"this_property": ["HSE06 single point with band energies (64 atoms, 4 k-points, bands at 7 k-points): 2.0 min on 32 vCPUs (Intel Xeon).", "r²SCAN+SOC single point with band energies (64 atoms, 8 k-points, with a search for the band edges over many further k-points): 14 min on 16 vCPUs (Intel Xeon).", "Together these used 4.8 vCPU-hours.", "Of these, the runs added for a study of the band edges with spin–orbit coupling (methods run: r²SCAN+SOC) used 3.8 vCPU-hours.", "A calculation may also rest on runs that weren't added for it."]}}